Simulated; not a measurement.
{"formula": "InAlSb2", "space_group": "I-42d", "property": "point defect", "of": {"defect": "Si on Al's site"}, "method": {"name": "HSE06 supercell at one k-point, with the atoms held where r²SCAN+rVV10 left them after a search in PBEsol, and corrected for its size", "program": "VASP 6.6.1, with our DFT code for the band gap and the permittivities, and pydefect 0.10.1 for the correction", "known_error": "Twenty donors' levels were 0.13 eV from measured ones on average, but the eight deeper than 0.1 eV were 0.3 off and the worst 1.2."}, "notes": ["Charges from +1 to −3 were calculated, in a supercell of 48 atoms whose images lie 11.8 Å apart. There, at one mean-value k-point, away from Γ, VASP relaxed 17 defect structures with PBEsol, and then, with r²SCAN+rVV10, the best at each charge that the defect held. A relaxation stops, often at its first step in the second functional, once it is predicted to gain under 4 meV more in the first or 8 meV in the second, and that gain is counted. One that runs out of steps may have up to 50 meV left. The size correction (after Kumagai and Oba) uses a static permittivity of 13.6 to 13.8 by axis.", "Only the nearest neighbours are listed, so longer bonds may be left out.", "A shallow level's depth isn't the hybrid's own, since the model takes its mass and permittivity from the study in r²SCAN.", "The remaining notes are on the crystal's structure and ground state.", "Without spin–orbit coupling, a narrow gap in r²SCAN+rVV10 of a compound of Sb, Te, Hg or Tl can be too wide as well as too narrow.", "With spin–orbit coupling a gap in r²SCAN+rVV10 is usually too narrow, so it needn't be nearer the real one than the gap without."], "values": {"host_band_gap_eV": 1.33, "stable_charges": [1, 0], "transition_levels": [{"charges": "+1/0", "above_valence_band_eV": 1.33, "below_conduction_band_eV": 0.0, "kind": "shallow donor"}]}, "structure": {"cell": {"a": 6.335, "c": 12.634}, "sites": [["In", "4a", 0, 0, 0], ["Al", "4b", 0, 0, 0.5], ["Sb", "8d", 0.271, 0.25, 0.125]], "relaxed_in": "r²SCAN+rVV10", "starting_structure": "a calculated one from the Alexandria database"}, "ground_state": {"method": "r²SCAN+rVV10", "program": "our DFT code", "energy_above_hull_meV_per_atom": 0, "magnetic_order": "none"}, "notes_on_the_results": {"notes": ["VASP then ran HSE06 on three of the defect's structures and on the perfect cell, with the atoms held. Those are the states that were stable in r²SCAN or might become so, and the hybrid hasn't tested any other charge. The valence-band top is the perfect cell's highest level, moved by r²SCAN's step from its k-point to the true top, and the gap of 1.3 eV is HSE06's by our DFT code. These values leave out spin–orbit coupling, which narrows the ground state's gap by 0.20 eV.", "As the Fermi level rises through the gap, the defect's charge goes from +1 to 0. (+1/0) is shallow: no deeper state of its electron was found, and a hydrogen-like model with a calculated band mass of 0.088 free-electron masses binds it by under 0.01 eV. No negative state was found to be stable in the gap (though the crossing (+1/−1) lies only 0.13 eV inside the conduction band).", "Counting from the valence-band top, the study from r²SCAN+rVV10's energies, in the same gap, has (+1/−1) at 1.31 eV.", "At a charge of +1, it has 4 Sb at 2.62 Å, where Al had 4 Sb at 2.67 Å."]}, "run_times": {"this_property": ["Our DFT code, r²SCAN single point, 2 runs (8 atoms): 6 s (36 k-points) and 11 s (147 k-points) on 4 vCPUs (AMD EPYC).", "Our DFT code, r²SCAN single point with band energies, 3 runs (8 atoms): from 6 s (36 k-points, bands at 7 k-points) to 11 s (36 k-points, bands at 39 k-points) on 4 vCPUs (AMD EPYC), summing to 26 s.", "Our DFT code, HSE06 single point with band energies (8 atoms, 75 k-points, bands at 2 k-points): 57 s on 16 vCPUs (AMD EPYC).", "Our DFT code, r²SCAN DFPT Γ-point phonons, permittivity and Born charges with their ground state (8 atoms, 5×5×5 k-mesh, further k-points of its own for the field's response): 41 s on 16 vCPUs (AMD EPYC).", "pydefect, finite-size charge corrections, 20 runs: 1 to 2 s each on 4 vCPUs (AMD EPYC), summing to 39 s.", "Its runs, timed or not, include those on the perfect crystal, and the semilocal search for the defect's structures."]}}